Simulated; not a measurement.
{"formula": "Ba3Al3As5", "space_group": "R-3c", "property": "point defect", "of": {"defect": "interstitial As"}, "method": {"name": "r²SCAN+rVV10 supercell at one k-point, searched from several starting structures in PBEsol, corrected for its size, and set against HSE06's band edges", "program": "VASP 6.6.1, with our DFT code for the band edges and the permittivity, and pydefect 0.10.1 for the correction"}, "notes": ["Charges from −1 to −3 were calculated, in a supercell of 66 atoms whose images lie 13.1 Å apart. There, at one mean-value k-point, away from Γ, VASP relaxed nine defect structures with PBEsol, and then, with r²SCAN+rVV10, the best at each charge that the defect held. A relaxation stops, often at its first step in the second functional, once it is predicted to gain under 4 meV more in the first or 8 meV in the second, and that gain is counted. One that runs out of steps may have up to 50 meV left. The size correction (after Kumagai and Oba) uses a static permittivity of 16.1.", "The remaining notes are on the crystal's structure and ground state.", "The gap in r²SCAN+rVV10 is typically 20 to 30% too narrow, by our tests."], "caution": "Some of these results are doubtful; see the notes after them.", "values": {"host_band_gap_eV": 1.95, "stable_charges": null, "transition_levels": [{"charges": "-1/-3", "above_valence_band_eV": 1.82, "below_conduction_band_eV": 0.13}], "formation_energy_with_fermi_level_at_valence_band_top_eV": {"-1": 1.85, "-3": 5.49}, "formation_energy_with_fermi_level_in_mid_gap_eV": 0.88, "growth_for_these_energies": {"favours_the_defect": "most", "chemical_potentials_from_elements_at_0_K_eV": {"As": -0.17}, "in_equilibrium_with": ["solid AlAs from the Materials Project", "solid BaAs₃ from the Materials Project"]}, "opposite_growth": {"chemical_potentials_from_elements_at_0_K_eV": {"As": -1.3}, "in_equilibrium_with": ["elemental Al", "solid Ba₃Al₂As₄ from the Materials Project"], "adds_to_formation_energy_eV": 1.13}}, "structure": {"cell": {"a": 14.969, "c": 29.713}, "sites": [["Ba", "6a", 0, 0, 0.25], ["Ba", "12c", 0, 0, 0.1017], ["Ba", "36f", 0.0243, 0.472, 0.3272], ["Al", "18e", 0.271, 0, 0.25], ["Al", "36f", 0.0315, 0.4767, 0.0489], ["As", "18e", 0.6306, 0, 0.25], ["As", "36f", 0.0393, 0.2237, 0.9313], ["As", "36f", 0.0633, 0.1988, 0.3117]], "relaxed_in": "r²SCAN+rVV10", "starting_structure": "a measured one from the Crystallography Open Database"}, "ground_state": {"method": "r²SCAN+rVV10", "program": "our DFT code", "energy_above_hull_meV_per_atom": 0, "magnetic_order": "none"}, "notes_on_the_results": {"notes": ["Aligned by the mean electrostatic potential, HSE06's valence-band top lies 0.22 eV below r²SCAN+rVV10's, and its conduction-band bottom 0.13 eV above r²SCAN+rVV10's, whose gap is 1.60 eV with the supercell's settings. Unless it is said below, a deep level stays put while those edges move, so its depth changes by that edge's shift.", "The level (−1/−3) is where those two charges cross, but the charge −2 may be stable between them, since not every starting structure settled in the search for a distortion that traps its hole. The charge of −1 may not be stable at all, since the state at a charge of −2 may lie lower. It isn't known whether the defect can turn positive.", "At a charge of −3, it has 2 Al at 2.43 Å and 3 Ba at 3.09 to 3.15 Å, and one As atom has moved 1.0 Å away from it. At a charge of −1, it has 1 Al at 2.34 Å, 1 As at 2.44 Å and 2 Ba at 3.06 to 3.16 Å.", "From its element at 0 K, whatever else that would form, it costs 0.17 eV less.", "Not every starting structure settled in the search for a distortion that traps a hole at a charge of −3, so a lower state at a charge of −2 may have been missed.", "These further numbers aren't settled. A state at a charge of −2 isn't counted, since a carrier might trap itself more deeply. If it is counted, then by r²SCAN+rVV10's own states, at −1, −2 and −3, the metastable (−2/−3) lies 0.41 eV below the conduction-band bottom. At a charge of −2 the search for a trapped hole found one that is bound by 1.43 eV, but only 19% of it lies on its leading atom. The distortion that traps the hole costs 0.43 eV, so that its light would peak at 0.08 eV. With a calculated band mass of 0.91 free-electron masses, a hydrogen-like model would bind the hole at a charge of 0 by roughly 0.048 eV.", "A separate search, for the crystal's doping limits, found this defect lower, with a formation energy at the valence-band top of 0.62 eV at a charge of +3 and 0.31 eV at +1. So which charges are stable isn't settled, nor is any level or energy that this undercuts. No charge more positive than −1 was calculated. The defect may rearrange again to take more carriers, so which of those are stable isn't known.", "These numbers aren't settled, and are only for information. The charges that came out stable are 0, −1 and −3. With the Fermi level at the valence-band top, the formation energy came out at 1.80 eV or less at a charge of 0. A bound isn't a run's energy, but that of the next charge with a weakly bound carrier added.", "With the Fermi level less than 0.12 eV below the conduction-band bottom its energy is below zero, so it would form until it had pushed the Fermi level back.", "The level (−1/−3) lies inside r²SCAN's own conduction band, and would leave the gap if it moved with that edge to HSE06's. Only its likeliest places were calculated, so a lower one may have been missed. Only the nearest neighbours are listed, so longer bonds may be left out."], "on_the_method": {"known_error": "This sort of defect wasn't checked systematically, but donors' levels deeper than 0.1 eV were 0.4 eV from measured ones on average, and anion vacancies' 0.6 eV; formation energies were 0.5 eV off for Schottky and Frenkel pairs, nearly all in halides, and a like calculation of neutral oxygen vacancies was 0.8 eV off."}}, "run_times": {"this_property": ["Our DFT code, r²SCAN single point, 2 runs (66 atoms): 17 s (9 k-points) and 25 s (3×3×3 k-mesh) on 16 vCPUs (AMD EPYC).", "Our DFT code, r²SCAN single point with band energies, 3 runs (66 atoms): from 31 s (16 k-points, bands at 4 k-points) to 75 s (9 k-points, bands at 25 k-points) on 16 vCPUs (AMD EPYC), summing to 2.9 min.", "Our DFT code, HSE06 single point (66 atoms, 4 k-points): 9.6 min on 32 vCPUs (AMD EPYC).", "Our DFT code, r²SCAN DFPT Γ-point phonons, permittivity and Born charges with their ground state (66 atoms, 2×2×2 k-mesh, further k-points of its own for the field's response): 7.6 min on 16 vCPUs (AMD EPYC).", "pydefect, finite-size charge corrections, 22 runs: 2 to 5 s each on 4 vCPUs, summing to 77 s.", "Its runs, timed or not, include those on the perfect crystal, and any on an element, but not those behind its hull of competing phases."]}}